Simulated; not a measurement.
{"formula": "MgCoCrS4", "space_group": "Imma", "property": "band gap", "method": {"name": "HSE06, without phonons or spin–orbit coupling", "program": "dft", "known_error": "In our tests on 44 magnetic insulators of 3d metals, HSE06 missed the measured gap, mostly an edge of absorption, by 0.7 eV on average, and was usually too wide."}, "notes": ["Whether the gap is direct is judged in the zone of the magnetic cell, which is twice as large as the crystal's primitive cell and folds its bands.", "If this gap lies between the filled and the empty d levels of Co, HSE06 may overstate it, since in pyrite it sets such levels over 1 eV farther apart than GW does (Zhang and Jiang, 2021, Front. Chem. 9, 747972).", "HSE06 can open a false gap in a magnetic chalcogenide, pnictide or intermetallic compound of V, Cr, Fe, Co or Ni that is really a metal, or make a real gap far too wide: in one of our tests three times the measured one.", "The remaining notes are on the crystal's structure and ground state.", "r²SCAN can choose the wrong magnetic order, or give one to a crystal that really has none."], "structure": {"cell": {"a": 7.029, "b": 7.069, "c": 9.991}, "sites": [["Mg", "4e", 0, 0.25, 0.6246], ["Co", "4c", 0.25, 0.25, 0.25], ["Cr", "4a", 0, 0, 0], ["S", "8h", 0, 0.0373, 0.2403], ["S", "8i", 0.2283, 0.25, 0.0202]], "relaxed_in": "r²SCAN", "starting_structure": "a calculated one from the Materials Project"}, "values": {"band_gap_eV": 1.94, "gap_type": "indirect", "least_direct_gap_eV": 2.0}, "ground_state": {"method": "r²SCAN", "program": "dft", "energy_above_hull_meV_per_atom": 62, "band_gap_eV": 1.08, "magnetic_order": "antiferromagnetic"}, "run_times": {"this_property": ["HSE06 single point with band energies (28 atoms, 3×3×3 k-mesh, bands at 11 k-points, spin-polarised): 67 s on 32 vCPUs (AMD EPYC)."]}}